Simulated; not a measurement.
{"formula": "FePd2Te6", "space_group": "C2/m", "property": "plasma frequency and Fermi velocity", "method": {"name": "r²SCAN+rVV10", "program": "The DFT code and BoltzTraP2 26.3.1", "known_error": "In our tests on 28 metals, its plasma frequencies missed the measured ones by 13% in the median and were mostly too high, most of all in the magnets Fe and FeSn, at 1.7 and 2.6 times the measured."}, "notes": ["BoltzTraP2 interpolated the bands from 11341 irreducible k-points. The sums over the Fermi surface are at 300 K, without spin–orbit coupling, averaged over magnetic domains. The plasma frequency is Drude's, unscreened. All electrons are taken to have one mean free path λ, which isn't calculated. Correlations that make electrons heavier are left out.", "These are the figures of the magnetic order that is given, and can change much with that order.", "The remaining notes are on the crystal's structure and ground state.", "r²SCAN+rVV10 can give a metal moments that are too large, or that the real one lacks, and can choose the wrong order."], "structure": {"cell": {"a": 12.72, "b": 4.001, "c": 8.708, "beta": 94.35}, "sites": [["Fe", "2a", 0, 0, 0], ["Pd", "4i", 0.3343, 0, 0.668], ["Te", "4i", 0.1353, 0, 0.5324], ["Te", "4i", 0.195, 0, 0.1304], ["Te", "4i", 0.4673, 0, 0.1942]], "relaxed_in": "r²SCAN+rVV10", "starting_structure": "a calculated one from the Alexandria database"}, "values": {"plasma_frequency_eV": 3.21, "rms_fermi_velocity_1e5_m_per_s": 4.37, "resistivity_times_mean_free_path_1e-16_ohm_m2": 22.8, "lowest_plasma_frequency_eV": 2.93, "highest_plasma_frequency_eV": 3.34, "resistivity_times_mean_free_path_along_best_axis_1e-16_ohm_m2": 21.4, "resistivity_times_mean_free_path_along_worst_axis_1e-16_ohm_m2": 26.0}, "ground_state": {"method": "r²SCAN+rVV10", "program": "dft", "energy_above_hull_meV_per_atom": 30, "magnetic_order": "antiferromagnetic"}, "notes_on_the_results": {"notes": ["The plasma frequency is 3.34 eV along b, 3.33 at 16° from the normal to the ab plane and 2.93 at 16° from a, with a root mean square of 3.21. On their own k-mesh, these sums have 0.51 states per eV and atom at the Fermi level.", "The resistivity times λ is 21.4 × 10⁻¹⁶ Ω m² along b, 21.6 at 25° from the normal to the ab plane and 26.0 at 8° from [10−1], with a harmonic mean of 22.8."]}, "run_times": {"this_property": ["r²SCAN+rVV10 single point with band energies, 55 runs (18 atoms, 240 k-points, spin-polarised): from 2.7 min (bands at 405 k-points) to 5.3 min (bands at 406 k-points) on 16 vCPUs (AMD EPYC), summing to 4.0 h.", "BoltzTraP2, band interpolation and Boltzmann transport, 4 runs (18 atoms, 18 bands): from 4 s (91 irreducible k-points) to 25 s (1,816 irreducible k-points) on 4 vCPUs (AMD EPYC), summing to 42 s.", "BoltzTraP2, band interpolation and Boltzmann transport, 2 runs (18 atoms, 18 bands): 68 s (5,282 irreducible k-points) and 9.3 min (11,341 irreducible k-points) on 32 vCPUs (AMD EPYC).", "Together these used 69 vCPU-hours."]}}